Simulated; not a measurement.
{"film": "amorphous In–Ga–Zn oxide (In:Ga:Zn = 1:3:6)", "defect": "one added H", "method": "Plane-wave PAW DFT in VASP 6.6.1, with the potentials In_d, Ga_d_GW, Zn, O and H, at 450 eV, in a periodic amorphous cell of about 72 metal atoms, made self-consistent at the one k-point (¼, ¼, ¼). Each run begins with a rough one in PBEsol, which in a charged cell gives a BRMIX warning, as it starts from neutral atoms. Every run is a single point at a structure that r²SCAN relaxed in our DFT code, in a cell that a learned potential had quenched. A defect's structure is a minimum from a search about one site. It needn't be the lowest there, nor its charge the stable one. The cell has one defect for about 100 O, and a uniform background cancels any charge. Its O are matched to the perfect film's by the least movement, which also names any vacant site, and a distance from the defect is from the nearest of that site and its H. r²SCAN and LAK are meta-GGAs, and HSE06 is a screened hybrid. A quadrupole coupling, as NMR sees it, is C_Q = eQV_zz/h, where V_zz is the largest principal value in size of the electric field gradient at the nucleus, with the atoms at rest and no spin. η is that tensor's asymmetry, from 0 to 1, and near 1 the sign of C_Q means little. Q is 2.85783 for ²H, −25.58 for ¹⁷O, 772 for ¹¹⁵In, 107 for ⁷¹Ga and 122 for ⁶⁷Zn, in mb (Pyykkö, Mol. Phys. 116, 1328, 2018), the last good to 8%. The cores are frozen, so their polarisation is left out. The atoms described are any H, any hydroxyl's O, the nearest metal to any H on metal and, where electrons are trapped, the nearby metal or pair of metals whose spheres gain most s electrons in r²SCAN. Beside an H, those must also match the metals that hold the electrons in our DFT code. If that leaves no O or no metal, the most changed one is added, which is that within 4 Å whose 1s level the defect moves most, up or down. In, Ga and Zn count as bonded to O within 2.65, 2.35 and 2.5 Å, and to H within 2.45, 2.2 and 2.25, and H to O within 1.3.", "film's_making": "The film is modelled by 8 cubic, periodic and stoichiometric cells of 154 atoms, with no surface and no hydrogen of their own. A learned potential cooled each from a melt, at 10 K/ps from 1,900 to 700 K, at no pressure. r²SCAN relaxed the cells to zero pressure, though a cube keeps a shear stress of about 1 GPa, and aged them: it put a vacancy (neutral, and +2) or a proton at each O, or a hydride beside each metal atom, relaxed, undid that and relaxed again, and kept any form that was over 0.04 eV lower with no O–O or metal–metal bond. A wider search can still find lower ones. A sputtered or ALD film isn't made so, and its structure may differ.", "known_errors": "Against PySCF's r²SCAN with all electrons in 11 small molecules, the gradients at In, Ga and Zn were on average 10 to 12% too small with the usual potentials, and 2 to 4% with semicore ones, which free the next s and p shells. With either they were about 4% too small at O, and 3% too large at H. In four cells of amorphous InGaZnO₄, semicore potentials raised In's by 10%, Ga's by 9% and Zn's by 4%. No value here is corrected for that. In five defects' cells with the usual potentials, a cutoff of 600 eV or four k-points moved an element's in r²SCAN by under 1% on average. No larger cell was tried, and no second code has repeated a film.", "lab_check": "Against seven measured couplings of Zn, Ga and O in crystalline oxides and hydroxides, r²SCAN's median miss was 20%, which misses our bar of 15%, LAK's 20% and HSE06's 18%. r²SCAN's were 20 to 26% too small at three Ga, 43% at the one Zn, and up to 17% too large at three O. With semicore potentials, which we tried afterwards, its median miss was 18%. We found none at In or H, or in a film.", "series": "Quadrupole couplings: added H atoms in amorphous In–Ga–Zn oxide (In:Ga:Zn = 1:3:6)", "cell": {"name": "cell 8, site 78", "atoms_with_no_defect": "In7 Ga21 Zn42 O84", "side_Å": 12.48, "film's_density_g/cm³": 5.44}, "charge": "−1", "hydrogen_is": "H on metal", "atoms_within_4_Å_of_the_defect_or_described_below,_by_their_numbers_in_this_cell,_xyz_in_Å": "H 154: 0.00 0.00 0.00; Zn 35: 1.30 0.74 0.80; Zn 51: -1.56 -0.16 1.08; Zn 31: 0.47 -1.35 -1.40; O 84: -0.52 0.97 2.33; O 149: 1.03 -2.37 0.16; O 122: -1.48 -0.81 -2.22; O 71: 2.69 1.09 -0.77; O 140: -2.26 1.97 0.51; O 76: -0.73 2.01 -2.18; Zn 68: -0.68 2.72 1.30; O 78: 1.23 2.77 0.69; O 119: -1.36 -2.09 1.93; O 100: 1.14 -0.36 -2.93; Zn 34: -0.59 -3.36 0.44; Ga 9: -0.65 0.58 -3.35; O 93: -3.41 -0.81 0.56; O 129: 2.66 0.80 2.24; Zn 48: -2.45 2.37 -1.37; Zn 61: -3.31 -0.73 -1.41; O 101: -2.05 -3.26 -0.83; Ga 13: 2.52 2.98 -0.62", "about_this_form": ["This form came from a search for H on metal, which usually isn't the lowest at this charge: in r²SCAN a hydroxyl beside a metal–metal bond is often lower.", "The film doesn't go back once this defect is undone, so its changes include a lasting rearrangement."], "nuclei": [{"nucleus": "²H of atom 154", "is": "an H on metal", "neighbours_(and_how_many_O_each_metal_has)": "Zn at 1.69 Å (4 O), Zn at 1.91 Å (4 O), Zn at 2.00 Å (4 O); nearest O at 2.58 and 2.59 Å", "C_Q_MHz": {"r²SCAN": -0.038, "LAK": -0.039, "HSE06": -0.04}, "η": {"r²SCAN": 0.86, "LAK": 0.85, "HSE06": 0.84}}, {"nucleus": "¹⁷O of atom 100", "is": "the most changed O within 4 Å", "neighbours_(and_how_many_O_each_metal_has)": "Zn at 1.90 Å (4 O), Zn at 1.93 Å (4 O), Zn at 2.06 Å (4 O), Ga at 2.06 Å (5 O)", "from_the_defect_Å": 3.17, "in_the_perfect_film": "Zn at 1.86 Å (4 O), Zn at 1.87 Å (4 O), Zn at 1.93 Å (4 O)", "moved_from_there_Å": 0.79, "in_the_perfect_film_in_r²SCAN": {"C_Q_MHz": 4.34, "η": 0.34}, "C_Q_MHz": {"r²SCAN": 3.13, "LAK": 2.94, "HSE06": 3.23}, "η": {"r²SCAN": 0.67, "LAK": 0.68, "HSE06": 0.67}}, {"nucleus": "⁶⁷Zn of atom 35", "is": "the nearest metal to an H on metal", "neighbours": "O at 1.98, 2.03, 2.13 and 2.39 Å; H at 1.69 Å; nearest metal Zn at 2.84 Å", "from_the_defect_Å": 1.69, "in_the_perfect_film": "O at 1.87, 1.95, 2.06, 2.21 and 2.41 Å; nearest metal Zn at 2.86 Å", "moved_from_there_Å": 0.12, "in_the_perfect_film_in_r²SCAN": {"C_Q_MHz": -30.6, "η": 0.5}, "C_Q_MHz": {"r²SCAN": -19.0, "LAK": -19.6, "HSE06": -20.1}, "η": {"r²SCAN": 0.4, "LAK": 0.39, "HSE06": 0.38}}], "other_atoms_within_4_Å": {"columns": "the atom (and its neighbours), its distance from the defect in Å, C_Q in MHz in the perfect film in r²SCAN, the same here in r²SCAN, LAK and HSE06, and η here in r²SCAN", "rows": ["Zn 51 (4 O and 1 H, was 5 O) 1.91 22.3 -23.2 -23.5 -23.9 0.84", "Zn 31 (4 O and 1 H, was 4 O) 2.00 -37.2 -25.6 -26.0 -26.6 0.53", "O 84 (GaZn3) 2.58 3.57 3.12 2.90 3.30 0.75", "O 149 (Zn4, was Zn3) 2.59 3.48 -2.99 -2.85 -2.99 0.93", "O 122 (InGaZn2) 2.79 4.50 -2.77 -2.66 -2.84 0.86", "O 71 (Ga2Zn2) 3.00 -2.41 -2.16 -2.05 -2.29 0.31", "O 140 (GaZn3) 3.04 2.57 -2.02 -1.95 -2.13 0.98", "O 76 (Ga2Zn) 3.06 4.05 4.68 4.36 4.87 0.47", "Zn 68 (4 O) 3.09 -21.2 -22.1 -22.4 -23.0 0.87", "O 78 (GaZn3) 3.11 -3.83 -4.16 -3.97 -4.28 0.78", "O 119 (GaZn3) 3.15 3.32 -2.53 -2.42 -2.65 0.57", "Zn 34 (4 O) 3.44 -15.0 -19.9 -20.1 -20.6 0.90", "Ga 9 (5 O, was 4 O) 3.46 20.4 -14.0 -14.3 -14.7 0.49", "O 93 (InZn3) 3.55 4.89 4.44 4.20 4.57 0.56", "O 129 (Ga2Zn) 3.56 4.66 5.02 4.65 5.24 0.35", "Zn 48 (4 O) 3.67 -15.4 13.8 13.9 14.0 0.71", "Zn 61 (4 O) 3.67 17.8 18.9 19.2 19.2 0.33", "O 101 (InGaZn) 3.94 -4.40 4.51 4.24 4.68 0.87", "Ga 13 (4 O) 3.95 9.1 13.6 13.9 14.2 0.99"]}, "run_times": ["r²SCAN ground state, with core levels and field gradients, in VASP, 2 runs (154 to 155 atoms): 351 to 494 s each on 16 vCPUs (AMD EPYC, Intel Xeon).", "LAK ground state, with core levels and field gradients, in VASP (155 atoms): 632 s on 16 vCPUs (Intel Xeon).", "HSE06 ground state, with core levels and field gradients, in VASP (155 atoms): 2,308 s on 16 vCPUs (AMD EPYC)."]}